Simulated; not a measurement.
{"formula": "CaIrGa6", "space_group": "P4/mmm", "property": "optical response and colour of a metal", "method": {"name": "r²SCAN", "program": "dft", "known_error": "In our tests on 21 metals, its reflectance near 633 nm missed the measured one by 4 percentage points in the median, but by 19 to 28 in copper, TiN and AuAl₂, and in an earlier test by 38 in VN."}, "notes": ["The spectrum is that of independent particles, without local fields or spin–orbit coupling. The free electrons' damping isn't calculated, but taken as 0.1 eV. The transitions between bands are smeared by 0.1 eV, and their lifetimes, which would smooth peaks and dips, are left out.", "A reflectance is a flat surface's at normal incidence, and the colour is that of its mirror reflection in daylight. They and ε are means over polarisations. The film is free-standing and has that mean ε, and the sunlight is AM1.5G. The sphere is far smaller than the wavelength, and a value for a range is a mean over photon energy. The dip is the lowest clear local minimum from 390 to 750 nm, and its place is only rough.", "The lowest plasmon is taken as the first energy at which ε₁ rises through zero with an ε₂ under 2, or under 5 if that zero is sharp. The strongest peak of energy loss can lie far higher. Over 8 eV ε₁ often grazes zero, so the plasmon can be many eV wide, and another zero could have counted. Its energy hasn't been tested against measurement."], "structure": {"cell": {"a": 4.212, "c": 8.405}, "sites": [["Ca", "1a", 0, 0, 0], ["Ir", "1b", 0, 0, 0.5], ["Ga", "2h", 0.5, 0.5, 0.1443], ["Ga", "4i", 0, 0.5, 0.3314]], "relaxed_in": "r²SCAN", "starting_structure": "a calculated one from the Open Quantum Materials Database"}, "values": {"unscreened_plasma_energy_of_free_electrons_eV": 5.48, "least_unscreened_plasma_energy_over_polarisations_eV": 4.83, "polarisation_of_plasmon_and_onset": "across c", "lowest_plasmon_eV": 14.4, "interband_onset_eV": null, "reflectance_percent": {"450 nm": 52, "550 nm": 52, "633 nm": 57, "650 nm": 59}, "permittivity_at_633_nm": {"ε1": -3.7, "ε2": 17}, "dip_in_reflectance": {"wavelength_nm": 480, "reflectance_percent": 51}, "interband_ε2": {"0.5 eV": 67, "0.75 eV": 52, "1 eV": 35, "1.25 eV": 27, "1.5 eV": 22, "2 eV": 16, "3 eV": 16, "5 eV": 7.6}, "plasmonic_quality_−ε1/ε2_at_633_nm": 0.22, "colour_CIELAB": {"L*": 78, "a*": 2, "b*": 0, "C*": 2}, "sunlight_absorbed_by_an_opaque_piece_percent": 36, "daylight_through_a_10_nm_film_percent": 26, "width_of_hyperbolic_range_eV": 0.0, "absorption_of_a_small_sphere_in_water_um2_per_um3": {"400 to 700 nm": 16, "700 to 1350 nm": 4.9}, "mean_interband_ε2_from_800_to_2500_nm": 39}, "ground_state": {"method": "r²SCAN", "program": "dft", "energy_above_hull_meV_per_atom": 17, "magnetic_order": "none"}, "notes_on_the_results": {"notes": ["The free electrons' plasma energy is 5.48 eV (5.8 across c and 4.8 along c). The plasmon is given for light polarised across c, where the crystal conducts best. With the transitions between bands, the lowest plasmon lies at 14.40 eV, where that polarisation's ε₁ rises through zero and ε₂, with the free electrons' part, is 0.38.", "For light polarised across c, the ε₂ of the transitions between bands is already over 1 at 0.3 eV, the lowest energy that is looked at, so no onset is given. A clear window, in which it stays under 1 just above the plasmon, is looked for only where the plasmon lies under 5 eV.", "The absorption of a small sphere of it in water has no strong, clear peak between 0.5 and 5 eV, but rises to 70 μm² per μm³ by 5 eV. The sphere's plasmon needs ε₁ near −3.5 and a small ε₂.", "From 2.17 eV to 3.21 eV, ε₁ is negative for one polarisation and positive for another. But to count as hyperbolic it has to be larger in size than ε₂ in both, and no such range is 0.05 eV wide. Within that stretch it comes nearest at 2.83 eV, where ε is −4.8 + 16i across c and 5.0 + 16i along c."]}, "run_times": {"this_property": ["r²SCAN single point with independent-particle optics (8 atoms, 384 k-points, 192-point k-mesh for the optics, 108 bands, k·p interpolation between the k-points): 68 s on 4 vCPUs (AMD EPYC)."]}}